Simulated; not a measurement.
{"formula": "LiTlCdBr4", "space_group": "P2_1/m", "property": "relaxed structure and formation energy", "method": {"name": "r²SCAN+rVV10", "program": "our DFT code"}, "notes": ["The values with spin–orbit coupling rest on a further run, with no atom moved. All the others leave it out. In our tests on six compounds, our DFT code and VASP differed by 0.01 eV per atom on average in the coupling's effect on the formation energy.", "The hull is built from a list of measured and predicted phases of these elements, in the same method. Most of those were relaxed by a learned potential and then loosely by DFT, which in a few left the potential's cell as it was.", "Without spin–orbit coupling, which lowers free atoms of Tl, Pb, Bi and Po, the cohesive energy is too high.", "A label such as Br1 counts that element's sites, in the structure's order.", "The formation energy is relative to bcc Li, hcp Tl, hcp Cd and solid Br₂.", "Our list of phases has no other structure of this formula, so none was compared.", "Without spin–orbit coupling, the gap in r²SCAN+rVV10 of a halide of Tl or Pb is typically about 10% too narrow.", "With spin–orbit coupling a gap in r²SCAN+rVV10 is usually too narrow, so it needn't be nearer the real one than the gap without."], "caution": "Some of these results are doubtful; see the notes after them.", "values": {"formation_energy_eV_per_atom": -1.157, "energy_above_hull_meV_per_atom": 78, "cohesive_energy_eV_per_atom": 2.76, "band_gap_eV": 3.49, "gap_is_direct": false, "least_direct_gap_eV": 3.6, "density_g_per_cm3": 5.26, "volume_Å3_per_atom": 29.01, "magnetic_order": "none", "formation_energy_with_spin_orbit_eV_per_atom": -1.127, "band_gap_with_spin_orbit_eV": 3.38, "least_direct_gap_with_spin_orbit_eV": 3.4, "dimensions_of_bonding": 3, "is_polar": false, "nearest_neighbours_Å": {"Li–Br": 2.48, "Cd–Br": 2.58, "Tl–Br": 3.28}, "neighbours": {"Li": "4 Br (1 at 2.48, 1 at 2.49 and 2 at 2.53 Å), 2 Cd at 3.29 and 3.36 Å and 1 Tl at 3.53 Å [LiBr₄ tetrahedron, angles 96 to 116°]", "Tl": "9 Br at 3.28 to 3.82 Å and 1 Li at 3.53 Å", "Cd": "4 Br (1 at 2.58, 2 at 2.64 and 1 at 2.76 Å) [CdBr₄, with angles of 90, 94, 96 and 134°]", "Br1": "1 Li at 2.48 Å, 1 Cd at 2.58 Å and 1 Tl at 3.28 Å", "Br2": "1 Li at 2.49 Å, 1 Cd at 2.76 Å and 4 Tl (1 at 3.50, 1 at 3.66 and 2 at 3.82 Å)", "Br3": "1 Li at 2.53 Å, 1 Cd at 2.64 Å and 2 Tl at 3.40 and 3.44 Å"}, "lowest_mixture_of_other_formulas": [{"formula": "TlCdBr3", "space_group": "Pnma", "share_of_atoms": 0.714, "formation_energy_eV_per_atom": -1.033, "structure_is_from": "the Materials Project"}, {"formula": "LiBr", "space_group": "Fm-3m", "share_of_atoms": 0.286, "formation_energy_eV_per_atom": -1.736, "structure_is_from": "the Materials Project"}], "energy_above_that_mixture_meV_per_atom": 78}, "structure": {"cell": {"a": 6.572, "b": 7.329, "c": 8.571, "beta": 100.4}, "sites": [["Li", "2e", 0.1713, 0.25, 0.3218], ["Tl", "2e", 0.3036, 0.25, 0.9406], ["Cd", "2e", 0.6911, 0.25, 0.3835], ["Br", "2e", 0.041, 0.25, 0.5764], ["Br", "2e", 0.8569, 0.25, 0.1096], ["Br", "4f", 0.4151, -0.0057, 0.2823]], "relaxed_in": "r²SCAN+rVV10", "before_relaxation": {"source": "a calculated one from the Alexandria database", "space_group": "P2_1/m", "cell": {"a": 6.807, "b": 8.017, "c": 8.808, "beta": 101.16}, "sites": [["Li", "2e", 0.1988, 0.25, 0.3222], ["Tl", "2e", 0.3034, 0.25, 0.9269], ["Cd", "2e", 0.7117, 0.25, 0.3401], ["Br", "2e", 0.0302, 0.25, 0.5574], ["Br", "2e", 0.898, 0.25, 0.0966], ["Br", "4f", 0.4378, 0.0115, 0.2699]]}}, "notes_on_the_results": {"notes": ["DFT reaches this structure both by itself and after a learned potential has taken the relaxation's first steps. No distortion of lower symmetry was looked for, except any that an order of spins or orbitals brings, so the crystal may be unstable against one.", "The crystal's relaxation moved far from the starting structure.", "Through its 4 Br, Li shares a face with 1 Tl, edges with 2 Cd, and corners with 6 Tl. Through its 9 Br, Tl shares faces with 1 Li, 2 Tl and 1 Cd, edges with 2 Tl and 2 Cd, and corners with 6 Li, 4 Tl and 2 Cd. Through its 4 Br, Cd shares a face with 1 Tl, edges with 2 Li and 2 Tl, and corners with 2 Tl.", "No moments survive from a start with parallel spins.", "The band gap is indirect, from a point near k = (0.46, 0.18, −0.49) to a point near k = (0.04, 0.01, −0.33). The least direct gap lies at a point near k = (0.06, 0.01, −0.41). Here k is in the reciprocal axes of the conventional cell."], "on_the_method": {"known_error": "On compounds with a large volume per atom in our tests, it missed measured formation enthalpies by 0.06 eV per atom and volumes by 1.7% on average. Its competing phases and elements may have used any of our builds. Put on one zero, their energies agreed within 0.13 meV per atom in nine of ten, but about one magnetic run in fifty ended in another state."}}, "run_times": {"relaxation_and_ground_state": ["The learned potential PET-MAD, first guess at the structure, which DFT may not use (14 atoms): 20 s on 4 vCPUs (AMD EPYC).", "Our DFT code, r²SCAN+rVV10 single point, 3 runs (14 atoms): from 5 s (18 k-points) to 10 s (24 k-points, spin-polarised) on 4 vCPUs (AMD EPYC), summing to 24 s.", "Our DFT code, r²SCAN+rVV10 relaxation, 4 runs (14 atoms): from 4 s (18 k-points, 2 steps) to 38 s (18 k-points, 8 steps) on 16 vCPUs, summing to 56 s.", "Our DFT code, r²SCAN+rVV10 single point with band energies, 4 runs (14 atoms, 24 k-points): from 6 s (bands at 66 k-points) to 14 s (bands at 85 k-points) on 16 vCPUs, summing to 39 s.", "Our DFT code, r²SCAN+rVV10+SOC single point with band energies, 2 runs (14 atoms, 18 k-points): 9 s (with a search for the band edges over many further k-points) and 16 s (bands at 15 k-points) on 16 vCPUs (Intel Xeon).", "Together these used 35 vCPU-minutes."]}}